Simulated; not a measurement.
{"formula": "C11H21NO4", "space_group": "P2_1", "property": "Bader charges", "method": {"name": "r²SCAN+rVV10, with Bader's analysis of the density", "program": "our DFT code", "known_error": "In our tests on over 100 crystals, our DFT code's and VASP's mean charges of an element differed by 0.01 e in the median, and by about 0.3 e at most, in perchlorates, where our DFT code's match a calculation with all the electrons."}, "notes": ["Sites are numbered by element in the order of the structure's list, and are given only where an element's atoms differ by 0.05 e or more.", "A Bader charge is not an oxidation state: in a salt it's usually smaller, and in an alloy it also counts how the atoms share the space.", "Our own script averages the atoms' charges, and gives any maximum of the density on a bond between two like atoms of a non-metal or metalloid to those atoms.", "The remaining notes are on the crystal's structure and ground state.", "In a crystal of molecules, the gap in r²SCAN+rVV10 was typically 35 to 45% narrower than by G₀W₀ in our tests."], "structure": {"cell": {"a": 5.638, "b": 11.832, "c": 8.924, "beta": 106.82}, "sites": [["C", "2a", 0.0144, 0, 0.106], ["C", "2a", 0.0446, 0.6819, 0.0431], ["C", "2a", 0.0519, 0.0618, 0.9656], ["C", "2a", 0.1148, 0.5155, 0.3154], ["C", "2a", 0.3151, 0.3452, 0.672], ["C", "2a", 0.3221, 0.0574, 0.9686], ["C", "2a", 0.3254, 0.4537, 0.5822], ["C", "2a", 0.3626, 0.2335, 0.4445], ["C", "2a", 0.3633, 0.3416, 0.3523], ["C", "2a", 0.3775, 0.873, 0.6563], ["C", "2a", 0.4594, 0.2519, 0.6199], ["H", "2a", 0.0182, 0.7255, 0.1443], ["H", "2a", 0.0581, 0.2269, 0.0624], ["H", "2a", 0.092, 0.915, 0.114], ["H", "2a", 0.0797, 0.1519, 0.4894], ["H", "2a", 0.103, 0.0471, 0.2126], ["H", "2a", 0.1225, 0.3192, 0.653], ["H", "2a", 0.1827, 0.4936, 0.9048], ["H", "2a", 0.1519, 0.7638, 0.7076], ["H", "2a", 0.24, 0.6837, 0.0476], ["H", "2a", 0.2077, 0.519, 0.609], ["H", "2a", 0.2521, 0.3262, 0.2324], ["H", "2a", 0.2406, 0.8698, 0.5404], ["H", "2a", 0.3538, 0.1053, 0.8721], ["H", "2a", 0.3798, 0.9699, 0.9616], ["H", "2a", 0.3929, 0.3614, 0.7972], ["H", "2a", 0.344, 0.7739, 0.3506], ["H", "2a", 0.3843, 0.9604, 0.6979], ["H", "2a", 0.4342, 0.0952, 0.078], ["H", "2a", 0.4493, 0.1724, 0.6802], ["H", "2a", 0.482, 0.1733, 0.407], ["H", "2a", 0.5166, 0.4856, 0.6169], ["O", "2a", 0.0201, 0.5985, 0.359], ["O", "2a", 0.1022, 0.4943, 0.1664], ["O", "2a", 0.1141, 0.1908, 0.4009], ["O", "2a", 0.3102, 0.7993, 0.7618], ["N", "2a", 0.2457, 0.4345, 0.4129]], "relaxed_in": "r²SCAN+rVV10", "starting_structure": "a measured one from the Crystallography Open Database"}, "values": {"mean_charges_e": {"C": 0.39, "H": 0.08, "O": -1.21, "N": -1.24}, "charges_of_unlike_sites_e": {"C1": -0.02, "C2": -0.02, "C3": 0.45, "C4": 2.13, "C5": 0.03, "C6": -0.03, "C7": 0.35, "C8": 0.51, "C9": 0.37, "C10": 0.54, "C11": 0.01, "H1": 0.03, "H2": 0.02, "H3": 0.01, "H4": 0.64, "H5": 0.04, "H6": 0.01, "H7": 0.02, "H8": 0.63, "H9": 0.03, "H10": 0.06, "H11": 0.07, "H12": 0.0, "H13": 0.02, "H14": 0.04, "H15": 0.02, "H16": 0.01, "H17": 0.02, "H18": 0.03, "H19": 0.01, "H20": 0.02, "H21": 0.01, "O1": -1.28, "O2": -1.15, "O3": -1.2, "O4": -1.19}, "mean_basin_volumes_Å3": {"C": 7.4, "H": 6.0, "O": 15.6, "N": 10.6}}, "ground_state": {"method": "r²SCAN+rVV10", "program": "our DFT code", "energy_above_hull_meV_per_atom": 119, "magnetic_order": "none"}, "notes_on_the_results": {"notes": ["The remaining notes are on the crystal's structure and ground state.", "Its volume ends 6% smaller than in the measured structure from which it began. The calculation leaves out thermal and zero-point expansion."]}, "run_times": {"this_property": ["Our DFT code, r²SCAN+rVV10 single point with Bader charges (74 atoms, 84 k-points): 59 s on 16 vCPUs (Intel Xeon)."]}}